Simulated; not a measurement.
{"formula": "Ag2ScAsSe4", "space_group": "Imma", "property": "spin–orbit splittings at the band edges", "method": {"name": "r²SCAN with spin–orbit coupling", "program": "dft", "known_error": "In our tests on 11 semiconductors with no atom heavier than tellurium, r²SCAN's split-off energies were typically 5% under the measured ones (in Carrier and Wei, arXiv:cond-mat/0403409), while its gaps are usually too narrow, and its spin splittings have had only one test against measurement (Sakano et al., arXiv:1205.3005)."}, "notes": ["The bands, and so the gap, were made self-consistent with spin–orbit coupling, with no atom moved.", "The crystal has an inversion, which with time reversal keeps every level twofold, so no band's spins are split.", "Coordinates of k are in the reciprocal axes of the conventional cell.", "The remaining notes are on the crystal's structure and ground state.", "r²SCAN puts Cu's and Ag's filled d levels too high, so such a compound's gap is typically 0.6 to 1.1 eV too narrow, and can close."], "values": {"r²SCAN_gap_without_the_coupling_eV": 0.09, "r²SCAN_gap_with_the_coupling_eV": 0.08, "valence_top_at": "zone-boundary point k = (0, 0, 1)", "conduction_bottom_at": "zone-boundary point k = (0, 0.5, 0.5)", "valence_spin_splitting_meV": 0, "valence_spin_splitting_coefficient_α_eV_Å": 0, "conduction_spin_splitting_meV": 0, "conduction_spin_splitting_coefficient_α_eV_Å": 0}, "structure": {"cell": {"a": 7.867, "b": 7.882, "c": 11.195}, "sites": [["Ag", "4a", 0, 0, 0], ["Ag", "4c", 0.25, 0.25, 0.25], ["Sc", "4b", 0, 0, 0.5], ["As", "4d", 0.25, 0.25, 0.75], ["Se", "8h", 0, 0.0091, 0.7443], ["Se", "8i", 0.2388, 0.25, 0.5076]], "relaxed_in": "r²SCAN", "starting_structure": "a calculated one from the Alexandria database"}, "ground_state": {"method": "r²SCAN", "program": "dft", "energy_above_hull_meV_per_atom": 62, "magnetic_order": "none"}, "notes_on_the_results": {"notes": ["Without the coupling, neither edge is a threefold level that lies clear of the other bands, so no split-off energy is given."]}, "run_times": {"this_property": ["r²SCAN+SOC single point with band energies (16 atoms, 48 k-points, with a search for the band edges over many further k-points): 31 s on 16 vCPUs (AMD EPYC)."]}}